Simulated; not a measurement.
{"material": "amorphous SiO₂/largely crystalline HfO₂ with an oxide layer of 75% Li and 25% Al", "family": "dipole layers between amorphous silica and largely crystalline hafnia", "design": {"dopant": "Al", "codopant": "Li", "share": 75}, "added_cations_1e14_per_cm2": {"Al": 1.81, "Li": 5.44}, "method": "Learned potentials made this structure. NEP89 quenched the two films, and PET-MAD relaxed them, and then, with every mass set to 25 u, melted the middle of the stack at 5000 K, held it at 3200 K for 4.5 ps, cooled it to 1400 K in 9 ps and then to 100 K, and relaxed it. r²SCAN at 500 eV (PAW, Γ point, dipole correction) then relaxed it for up to 12 steps, towards 0.12 eV/Å. Atoms tagged 0 stayed where the potentials put them, and those tagged 2 moved as one body. The undoped stacks' and crystalline oxides' values were calculated beforehand in the DFT code, with the same PAW files. A threshold shift is the vacuum step of a blank, which is the same stack with a layer of HfO₂, less this stack's.", "check_against_measurements": "This method missed its check: for six elements, differences between mean shifts were 0.32 V off, where 0.25 was allowed and predicting no change gives 0.44. That supports a large change's direction, and not its size. The other quantities are unchecked. Measured with Al alone, in other stacks: +40 mV for each 10¹⁴/cm² (Suarez-Segovia et al., IEEE Electron Device Letters), and +0.12 V for 0.56 nm of its oxide (Zheng et al., IEEE Transactions on Electron Devices, 2022). No measured shift was compared for Li.", "limits": "There is no silicon channel, gate metal or fixed charge, and the layer was put at the interface by hand. The potentials have no explicit long-range electrostatics. PET-MAD's energies favour large dipoles more than r²SCAN's do, so it probably exaggerates differences between layers. The slab's free faces can set its gap. The melt's height is fixed by an assumed volume for each oxide, which the added thickness mostly repeats.", "note": "This is one small glass. Its step scatters from glass to glass by 0.6 to 1.2 V, depending on the layer, so only the mean of many is a prediction. A state's shares are as the DFT code divides it among the atoms, and another division would give other shares.", "zero_of_the_shifts": "The blank only adds HfO₂ to HfO₂, which should shift nothing, yet its vacuum step lies 0.26 ± 0.05 V from that of the stack with no layer, for an unknown cause. So the zero of these shifts is unsure by about that much, and those from the blank were mostly more negative than the measured ones.", "threshold_shift_of_all_cells_V": {"mean": -0.633, "standard_error": 0.081, "cells": 126, "mean_from_the_stack_with_no_layer": -0.372}, "r2SCAN": {"vacuum_step_hafnia_less_silica_eV": -0.056, "slab_gap_eV": 4.133, "highest_filled_state_shares": {"O": 0.95, "Si": 0.0, "Hf": 0.05, "Li": 0.0, "Al": 0.0}, "lowest_empty_state_shares": {"O": 0.59, "Si": 0.39, "Hf": 0.0, "Li": 0.01, "Al": 0.0}, "threshold_shift_V": -1.21, "largest_force_left_eV_per_angstrom": 0.66, "dopants": {"Al": {"effective_coordination_number": 4.4, "oxygen_bond_angstrom": 1.794, "share_of_its_oxygens_on_Si": 0.78, "share_of_its_oxygens_on_Hf": 0.56}, "Li": {"effective_coordination_number": 2.88, "oxygen_bond_angstrom": 1.975, "share_of_its_oxygens_on_Si": 0.56, "share_of_its_oxygens_on_Hf": 0.56}}, "Si_O_Si_bridges": 42, "oxygens_on_one_Si": 14, "O_O_bonds": 0}, "structure_from_the_learned_potentials": {"cell_angstrom": [10.5, 10.5, 28.0], "elements": "O O Si O O O O O O Si Si O Si Si Si O O O Si O O O Si O O O Si Si O O Si O O O Si O Si O O Si O O O O O Si O Si O Si Si O O Si Si Si O O O O O Si O O O O Si Si O O O O Hf O O Hf Hf O O Hf O O O Hf O O O O O O O O O Hf O O O Hf Hf O O Hf O Hf O O Hf O Hf O Hf O O O Hf O Hf Hf O O O O O Hf Hf O Hf Hf Hf Hf O O O O O O Hf O O O O Hf O O O O Li Li Li Li O O Al Li O Li O Al", "tags": "01111011100000101111101111100001011011100010001001100011011011101101010121122121111122211211222211222111122221212111122222112112111111221122222211111111111111", "positions_angstrom": [[4.499, 5.243, 8.184], [1.971, 2.647, 9.906], [4.39, 1.916, 12.922], [7.435, 7.541, 15.34], [1.715, 8.396, 11.144], [5.368, 9.921, 8.014], [4.189, 4.288, 10.577], [7.29, 0.969, 13.044], [10.224, 6.978, 14.438], [0.792, 3.009, 8.835], [7.914, 2.068, 6.56], [8.447, 5.785, 8.694], [2.76, 0.124, 5.82], [0.438, 2.083, 6.05], [7.856, 5.924, 10.189], [2.792, 8.955, 5.407], [2.388, 6.948, 14.077], [8.234, 7.407, 10.668], [3.708, 7.839, 13.913], [8.576, 4.743, 11.034], [9.817, 9.485, 10.921], [0.823, 3.657, 5.665], [3.313, 8.226, 10.88], [5.991, 1.376, 9.922], [7.27, 9.941, 10.873], [8.046, 2.031, 11.004], [1.608, 2.13, 11.438], [3.788, 9.513, 8.208], [1.086, 4.467, 8.116], [6.609, 2.054, 5.555], [2.963, 7.455, 6.238], [6.247, 5.845, 10.123], [4.731, 3.863, 5.93], [5.794, 10.031, 15.013], [4.677, 5.551, 9.791], [4.02, 1.155, 5.402], [1.104, 6.276, 14.84], [0.588, 9.556, 13.265], [8.267, 8.656, 12.943], [8.201, 5.135, 7.237], [9.337, 1.757, 5.807], [6.716, 5.608, 6.668], [8.65, 3.415, 13.115], [8.079, 3.522, 7.265], [2.84, 0.066, 7.439], [6.01, 0.874, 8.43], [3.765, 6.847, 10.187], [5.057, 2.26, 6.088], [9.622, 5.495, 6.467], [9.122, 3.226, 11.396], [6.748, 0.909, 11.458], [3.342, 8.028, 7.715], [1.396, 0.926, 5.36], [5.08, 5.308, 6.655], [4.284, 10.442, 15.186], [6.357, 6.375, 15.088], [7.493, 1.018, 7.751], [1.379, 0.549, 11.295], [2.953, 2.468, 12.292], [1.676, 6.366, 6.254], [4.024, 8.211, 12.352], [8.368, 8.848, 11.376], [9.912, 2.929, 9.699], [4.261, 6.503, 5.857], [3.639, 9.453, 9.832], [1.125, 4.775, 14.238], [0.707, 5.04, 6.604], [0.75, 9.588, 11.671], [0.707, 1.94, 7.632], [1.274, 6.356, 16.486], [5.08, 1.998, 7.701], [5.104, 0.824, 12.013], [9.079, 4.682, 21.101], [5.378, 10.1, 19.039], [9.052, 9.456, 15.423], [3.828, 2.095, 22.207], [7.328, 2.096, 22.209], [0.015, 3.68, 16.409], [5.577, 6.044, 22.582], [3.861, 0.805, 18.549], [5.436, 2.055, 18.164], [6.958, 7.681, 18.268], [9.396, 4.902, 18.976], [0.328, 0.166, 14.878], [0.324, 8.819, 20.825], [9.08, 3.24, 22.631], [3.827, 8.818, 20.822], [1.796, 4.933, 18.861], [9.557, 1.858, 18.451], [3.832, 6.096, 20.623], [5.525, 4.961, 18.93], [3.328, 9.24, 14.658], [7.322, 8.817, 20.824], [9.072, 9.931, 21.108], [7.326, 6.098, 20.623], [9.073, 0.796, 22.581], [9.34, 1.496, 14.997], [0.239, 6.519, 18.189], [5.575, 9.934, 21.111], [7.332, 3.568, 20.815], [2.077, 3.238, 22.624], [0.425, 0.155, 18.466], [8.986, 6.638, 17.266], [7.526, 1.426, 18.564], [7.497, 3.474, 17.891], [0.328, 6.099, 20.622], [5.58, 4.684, 21.1], [5.576, 0.799, 22.587], [0.324, 7.341, 22.211], [1.012, 10.274, 16.625], [3.826, 7.342, 22.211], [3.692, 7.353, 17.737], [9.072, 8.486, 22.636], [3.864, 4.111, 16.759], [0.36, 3.34, 18.257], [6.285, 5.558, 16.545], [7.462, 5.697, 18.354], [0.326, 2.095, 22.205], [2.075, 6.042, 22.578], [3.83, 3.566, 20.813], [2.076, 0.796, 22.578], [0.324, 0.847, 20.622], [4.94, 7.035, 14.599], [7.51, 0.555, 14.935], [7.322, 7.342, 22.212], [3.764, 0.163, 16.687], [10.378, 3.248, 14.431], [2.075, 9.93, 21.106], [8.408, 8.713, 17.422], [3.686, 5.543, 18.218], [1.304, 1.88, 14.512], [8.883, 10.064, 18.989], [7.462, 0.213, 17.035], [6.71, 2.568, 15.247], [3.833, 0.847, 20.624], [2.075, 8.485, 22.634], [5.8, 3.506, 16.818], [2.237, 9.952, 19.027], [7.323, 0.848, 20.625], [0.328, 3.568, 20.811], [5.573, 8.489, 22.64], [2.079, 4.682, 21.1], [9.076, 6.044, 22.58], [5.578, 3.242, 22.626], [3.997, 1.382, 14.425], [0.244, 2.881, 12.044], [5.196, 8.358, 18.329], [2.569, 8.853, 17.144], [8.784, 1.392, 9.407], [4.2, 2.696, 9.727], [6.818, 5.251, 14.052], [1.788, 1.932, 18.318], [6.941, 3.548, 13.715], [2.702, 2.717, 15.589], [5.311, 3.245, 13.033], [3.921, 4.413, 12.326], [10.456, 8.464, 18.13], [8.851, 7.982, 14.394]]}, "structure_after_r2SCAN": {"cell_angstrom": [10.5, 10.5, 28.0], "elements": "O O Si O O O O O O Si Si O Si Si Si O O O Si O O O Si O O O Si Si O O Si O O O Si O Si O O Si O O O O O Si O Si O Si Si O O Si Si Si O O O O O Si O O O O Si Si O O O O Hf O O Hf Hf O O Hf O O O Hf O O O O O O O O O Hf O O O Hf Hf O O Hf O Hf O O Hf O Hf O Hf O O O Hf O Hf Hf O O O O O Hf Hf O Hf Hf Hf Hf O O O O O O Hf O O O O Hf O O O O Li Li Li Li O O Al Li O Li O Al", "tags": "01111011100000101111101111100001011011100010001001100011011011101101010121122121111122211211222211222111122221212111122222112112111111221122222211111111111111", "positions_angstrom": [[4.499, 5.243, 8.184], [1.972, 2.588, 9.876], [4.318, 1.47, 12.826], [7.507, 6.906, 14.764], [1.751, 8.247, 11.004], [5.368, 9.921, 8.014], [4.172, 4.229, 10.595], [7.171, 1.001, 12.976], [10.292, 6.64, 14.018], [0.792, 3.009, 8.835], [7.914, 2.068, 6.56], [8.447, 5.785, 8.694], [2.76, 0.124, 5.82], [0.438, 2.083, 6.05], [7.862, 5.8, 10.216], [2.792, 8.955, 5.407], [2.422, 6.595, 13.71], [8.165, 7.222, 10.937], [3.764, 7.465, 13.773], [8.559, 4.582, 11.01], [9.811, 9.225, 10.864], [0.823, 3.657, 5.665], [3.363, 8.164, 10.835], [5.988, 1.365, 9.921], [7.269, 9.8, 10.828], [8.122, 1.817, 10.922], [1.563, 1.931, 11.346], [3.788, 9.513, 8.208], [1.086, 4.467, 8.116], [6.609, 2.054, 5.555], [2.963, 7.455, 6.238], [6.267, 5.707, 10.109], [4.731, 3.863, 5.93], [5.872, 9.575, 14.882], [4.688, 5.476, 9.797], [4.02, 1.155, 5.402], [1.16, 6.004, 14.568], [0.746, 9.388, 13.141], [8.326, 8.858, 13.039], [8.201, 5.135, 7.237], [9.337, 1.757, 5.807], [6.716, 5.608, 6.668], [8.634, 3.206, 13.066], [8.079, 3.522, 7.265], [2.84, 0.066, 7.439], [6.01, 0.874, 8.43], [3.848, 6.815, 10.14], [5.057, 2.26, 6.088], [9.622, 5.495, 6.467], [9.116, 3.062, 11.366], [6.719, 0.773, 11.37], [3.342, 8.028, 7.715], [1.396, 0.926, 5.36], [5.08, 5.308, 6.655], [4.355, 9.982, 15.141], [6.325, 5.894, 14.958], [7.493, 1.018, 7.751], [1.251, 0.384, 11.048], [2.935, 2.106, 12.177], [1.676, 6.366, 6.254], [4.052, 8.157, 12.316], [8.351, 8.753, 11.422], [9.915, 2.889, 9.673], [4.261, 6.503, 5.857], [3.663, 9.428, 9.827], [1.266, 4.419, 14.21], [0.707, 5.04, 6.604], [0.769, 9.405, 11.542], [0.707, 1.94, 7.632], [1.317, 6.254, 16.19], [5.08, 1.998, 7.701], [5.088, 0.46, 11.873], [9.253, 4.572, 20.994], [5.643, 10.073, 18.922], [9.167, 9.015, 15.397], [4.001, 1.985, 22.1], [7.501, 1.986, 22.102], [0.154, 3.433, 16.331], [5.75, 5.934, 22.475], [4.014, 0.693, 18.42], [5.544, 1.921, 17.939], [7.114, 7.54, 18.148], [9.534, 4.752, 18.855], [0.44, -0.057, 14.781], [0.497, 8.708, 20.718], [9.254, 3.129, 22.524], [4.001, 8.707, 20.715], [1.953, 4.801, 18.698], [9.624, 1.697, 18.354], [4.005, 5.986, 20.516], [5.71, 4.823, 18.894], [3.433, 8.665, 14.83], [7.495, 8.706, 20.717], [9.246, 9.82, 21.001], [7.499, 5.987, 20.516], [9.246, 0.686, 22.474], [9.364, 1.142, 14.784], [0.398, 6.315, 17.978], [5.749, 9.824, 21.004], [7.506, 3.457, 20.708], [2.25, 3.127, 22.518], [0.593, 0.008, 18.392], [9.111, 6.474, 17.103], [7.552, 1.215, 18.386], [7.593, 3.328, 17.639], [0.501, 5.988, 20.515], [5.754, 4.574, 20.993], [5.75, 0.689, 22.481], [0.498, 7.231, 22.104], [1.101, 10.106, 16.544], [4.0, 7.232, 22.104], [3.814, 7.193, 17.653], [9.245, 8.375, 22.529], [3.989, 3.988, 16.627], [0.439, 3.148, 18.214], [6.244, 5.504, 16.55], [7.576, 5.546, 18.248], [0.499, 1.984, 22.098], [2.249, 5.932, 22.471], [4.003, 3.456, 20.706], [2.249, 0.685, 22.471], [0.497, 0.737, 20.515], [4.955, 6.478, 14.287], [7.594, 0.052, 14.772], [7.496, 7.231, 22.105], [3.967, -0.216, 16.664], [10.363, 2.972, 14.365], [2.249, 9.819, 20.999], [8.639, 8.543, 17.413], [3.9, 5.39, 18.133], [1.317, 1.669, 14.424], [9.064, 9.906, 18.9], [7.641, -0.073, 16.88], [6.711, 1.946, 15.243], [4.007, 0.737, 20.517], [2.249, 8.374, 22.527], [5.954, 3.363, 16.512], [2.411, 9.831, 18.93], [7.497, 0.737, 20.518], [0.501, 3.457, 20.704], [5.746, 8.378, 22.533], [2.253, 4.571, 20.993], [9.25, 5.934, 22.473], [5.752, 3.131, 22.519], [3.902, 0.742, 14.213], [0.238, 2.688, 12.004], [5.358, 8.295, 18.124], [2.716, 8.642, 17.01], [8.897, 1.281, 9.331], [4.107, 2.633, 9.774], [6.585, 4.396, 14.44], [1.912, 1.784, 18.242], [6.907, 2.801, 13.648], [2.421, 3.394, 15.592], [5.209, 2.813, 13.01], [3.977, 4.096, 12.372], [10.659, 8.241, 18.09], [8.946, 7.665, 14.225]]}, "run_times": ["melt and quench of 2 cells with the learned potential PET-MAD, 64 runs (158 atoms): 1,994 to 8,509 s each on 4 vCPUs (AMD EPYC, Intel Xeon).", "r²SCAN relaxation, 126 runs (158 atoms): 89 to 1,089 s each on 16 vCPUs (AMD EPYC, Intel Xeon).", "HSE06 single point, 4 runs (158 atoms): 384 to 628 s each on 16 vCPUs (AMD EPYC, Intel Xeon)."]}